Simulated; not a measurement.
{"formula": "BaNiCo2F8", "space_group": "P-1", "property": "band gap", "method": {"name": "HSE06, without phonons or spin–orbit coupling", "program": "dft", "known_error": "In our tests on 44 magnetic insulators of 3d metals, HSE06 missed the measured gap, mostly an edge of absorption, by 0.7 eV on average, and was usually too wide."}, "notes": ["Whether the gap is direct is judged in the zone of the magnetic cell, which is twice as large as the crystal's primitive cell and folds its bands.", "Excitations within a partly filled d shell can absorb light far below this gap.", "The remaining notes are on the crystal's structure and ground state.", "r²SCAN+U can choose the wrong magnetic order, or give one to a crystal that really has none."], "structure": {"cell": {"a": 4.466, "b": 4.938, "c": 7.733, "alpha": 94.24, "beta": 93.21, "gamma": 92.62}, "sites": [["Ba", "1a", 0, 0, 0], ["Ni", "1b", 0, 0, 0.5], ["Co", "2i", 0.4807, 0.5303, 0.6927], ["F", "2i", 0.1384, 0.2361, 0.3182], ["F", "2i", 0.1827, 0.2318, 0.7131], ["F", "2i", 0.3369, 0.7326, 0.4866], ["F", "2i", 0.454, 0.7275, 0.9175]], "relaxed_in": "r²SCAN+U (U = 2.4 eV on Ni and 2.3 eV on Co)", "starting_structure": "a calculated one from the Alexandria database"}, "values": {"band_gap_eV": 4.84, "gap_type": "indirect", "least_direct_gap_eV": 4.89, "sizes_of_the_largest_moments_within_atomic_spheres_μB": {"Co": 2.58, "Ni": 1.76}}, "ground_state": {"method": "r²SCAN+U", "program": "dft", "energy_above_hull_meV_per_atom": 107, "band_gap_eV": 3.84, "magnetic_order": "antiferromagnetic"}, "run_times": {"this_property": ["HSE06 single point with band energies (24 atoms, 18 k-points, bands at 8 k-points, spin-polarised): 81 s on 16 vCPUs (AMD EPYC)."]}}